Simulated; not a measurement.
{"formula": "Ti4Zn2O", "space_group": "Fd-3m", "property": "orbital make-up of the electronic states", "method": {"name": "r²SCAN, with Löwdin's projections of the states", "program": "our DFT code", "known_error": "In our tests on 61 crystals, our DFT code and VASP agreed within 0.05 eV on a centre and 1 point on a share nine times in ten, but another choice of orbitals often changes a share by 10 to 60% of itself, and typically moves a centre by 0.1 eV, or by 0.3 for an early metal's d and 0.7 for a metal's p."}, "notes": ["Our DFT code projects the states on free atoms' orbitals, made orthogonal by Löwdin's method, and our own script averages over energy, so counts and shares are approximate.", "A shell's centre is the mean energy of the middle 80% of its filled states, over all its element's atoms, and its marks are the means around their 10% and 90% points. Its count includes its share of the bonds, so a formally empty shell has one too.", "What a shell has below the lowest energy that is counted, as in the 2s bands of N, O and F, is left out, so its count can be short.", "In our tests against measurement (in arXiv:1505.05245 and arXiv:2007.11150), r²SCAN put the d states of Zn and Cd 1.6 to 3.2 eV too high.", "Energies are from the Fermi level, and states are counted down to −12 eV, or −17 for Zn 3d. A shell may have gaps between its marks, so its centre is a mean and needn't be a level. Weight in a distant band can pull a mark far out, and the centre too.", "Densities of states are of both spins, and are converged to about 5%, except beside narrow peaks and in dips. Those at the Fermi level are averaged over about 0.1 eV, so beside a steep edge they take in its tail.", "The rest of the states lies in shells that aren't named, such as most elements' outer s, or in no orbital, as between the atoms. Most metals' empty p shells aren't projected on, so their neighbours' counts and shares take in part of that weight."], "structure": {"origin_choice": 2, "cell": {"a": 11.547}, "sites": [["Ti", "16c", 0, 0, 0], ["Ti", "48f", 0.4414, 0.125, 0.125], ["Zn", "32e", 0.214, 0.214, 0.214], ["O", "16d", 0.5, 0.5, 0.5]], "relaxed_in": "r²SCAN", "starting_structure": "a calculated one from the Alexandria database"}, "values": {"filled_shells": {"Ti 3d": {"electrons_per_atom": 3.0, "centre_eV": -1.54, "lower_mark_eV": -5.6, "upper_mark_eV": -0.3}, "Zn 3d": {"electrons_per_atom": 9.9, "centre_eV": -7.58, "lower_mark_eV": -7.9, "upper_mark_eV": -7.3}, "O 2p": {"electrons_per_atom": 4.9, "centre_eV": -7.06, "lower_mark_eV": -7.9, "upper_mark_eV": -6.0}}, "states_at_the_fermi_level_per_eV_per_atom": 0.52, "mean_states_per_eV_per_atom_in_ranges_from_the_fermi_level": {"−1.5 to 0 eV": 0.81, "−0.3 to 0 eV": 0.72, "0 to 0.3 eV": 0.6, "0 to 1.5 eV": 0.73}, "shares_at_the_fermi_level_percent": {"Ti 3d": 85, "O 2p": 1, "Zn 3d": 1, "the rest": 13}, "states_at_the_fermi_level_per_eV_per_atom_of_its_element": {"Ti 3d": 0.78, "Zn 3d": 0.018, "O 2p": 0.04}}, "ground_state": {"method": "r²SCAN", "program": "our DFT code", "energy_above_hull_meV_per_atom": 37, "magnetic_order": "none"}, "notes_on_the_results": {"notes": ["Within 1.5 eV of the Fermi level the density of states, per eV and atom and averaged over about 0.1 eV, is highest (1.21) at −1.10 eV. It stays above half of that from −1.28 to −0.08 eV. Within 1.5 eV of the Fermi level it is lowest (0.37) at −1.35 eV."]}, "run_times": {"this_property": ["Our DFT code, r²SCAN single point with density of states (28 atoms, 6×6×6 k-mesh, 10×10×10 k-mesh for the density of states): 30 s on 16 vCPUs (AMD EPYC)."]}}